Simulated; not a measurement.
{"formula": "Sr2BN2F", "space_group": "Pnma", "property": "point defect", "of": {"defect": "F vacancy"}, "method": {"name": "r²SCAN supercell at one k-point, searched from several starting structures in PBEsol, corrected for its size, and set against HSE06's band edges", "program": "VASP 6.6.1, with our DFT code for the band edges and the permittivity, and pydefect 0.10.1 for the correction", "known_error": "Seven anion vacancies' levels were 0.6 eV from measured ones on average; formation energies were 0.5 eV off for Schottky and Frenkel pairs, nearly all in halides, and a like calculation of neutral oxygen vacancies was 0.8 eV off."}, "notes": ["Charges from +1 to −1 were calculated, in a supercell of 72 atoms whose images lie 9.9 Å apart. There, at one mean-value k-point, away from Γ, VASP relaxed six defect structures with PBEsol, and then, with r²SCAN, the best at each charge that the defect held. A relaxation stops, often at its first step in the second functional, once it is predicted to gain under 4 meV more in the first or 8 meV in the second, and that gain is counted. One that runs out of steps may have up to 50 meV left. The size correction (after Kumagai and Oba) uses a static permittivity of 9.4 to 10.4 by axis.", "The remaining notes are on the crystal's structure and ground state.", "The gap in r²SCAN is typically 20 to 30% too narrow, by our tests."], "caution": "Some of these results are doubtful; see the notes after them.", "values": {"host_band_gap_eV": 3.74, "stable_charges": [1, 0, -1], "transition_levels": [{"charges": "+1/0", "above_valence_band_eV": 2.24, "below_conduction_band_eV": 1.5}, {"charges": "0/-1", "above_valence_band_eV": 3.56, "below_conduction_band_eV": 0.18}], "formation_energy_with_fermi_level_at_valence_band_top_eV": {"+1": -1.88, "0": 0.36, "-1": 3.92}, "formation_energy_with_fermi_level_in_mid_gap_eV": -0.01, "growth_for_these_energies": {"favours_the_defect": "most", "chemical_potentials_from_elements_at_0_K_eV": {"F": -6.47}, "in_equilibrium_with": ["elemental Sr", "solid Sr₃B₂N₄ from OQMD"]}, "opposite_growth": {"chemical_potentials_from_elements_at_0_K_eV": {"F": -5.66}, "in_equilibrium_with": ["N₂ gas at 1000 K and 1 bar", "solid SrF₂ from the Materials Project", "solid BN from the Materials Project"], "adds_to_formation_energy_eV": 0.81}, "unpaired_electrons": {"+1": 0, "0": 1, "-1": 0}, "capture_of_a_carrier": {"charge_before": 0, "captures": "hole", "zero_phonon_line_eV": 2.24, "relaxation_energy_eV": 0.93, "mean_phonon_energy_meV": 36, "huang_rhys_factor": 25.8, "classical_barrier_to_nonradiative_capture_eV": 0.47, "emission_peak_if_radiative_eV": 1.32, "emission_width_at_300_K_eV": 0.55}}, "structure": {"cell": {"a": 9.865, "b": 3.908, "c": 10.197}, "sites": [["Sr", "4c", 0.0262, 0.25, 0.1616], ["Sr", "4c", 0.1767, 0.25, 0.5201], ["B", "4c", 0.2289, 0.25, 0.8276], ["N", "4c", 0.1472, 0.25, 0.9337], ["N", "4c", 0.3173, 0.25, 0.7293], ["F", "4c", 0.4538, 0.25, 0.1005]], "relaxed_in": "r²SCAN", "starting_structure": "a measured one from the Crystallography Open Database"}, "ground_state": {"method": "r²SCAN", "program": "our DFT code", "energy_above_hull_meV_per_atom": 0, "magnetic_order": "none"}, "notes_on_the_results": {"notes": ["Aligned by the mean electrostatic potential, HSE06's valence-band top lies 0.49 eV below r²SCAN's, and its conduction-band bottom 0.20 eV above r²SCAN's, whose gap is 3.05 eV with the supercell's settings. Unless it is said below, a deep level stays put while those edges move, so its depth changes by that edge's shift.", "At a charge of +1, its 4 nearest Sr (at first 2.48 to 2.53 Å away) move about 0.15 Å outwards, and its 2 nearest F (at first 2.97 Å away) move about 0.2 Å inwards. At a charge of 0, with one unpaired electron and 62% of the atoms' spin on four Sr, its 4 nearest Sr (at first 2.48 to 2.53 Å away) move about 0.05 Å outwards, and its 2 nearest F (at first 2.97 Å away) move by under 0.05 Å on average. At a charge of −1, its 4 nearest Sr (at first 2.48 to 2.53 Å away) move by under 0.05 Å on average, and its 2 nearest F (at first 2.97 Å away) move about 0.05 Å outwards.", "At a charge of 0 the defect can capture a hole from the valence-band top, which frees 2.24 eV. The atoms then move, by 3.4 amu^½ Å in mass-weighted distance, and give 0.93 eV to phonons, so the emission peaks at 1.32 eV. Of that relaxation, 0.37 eV is the correction for the cell's size, mostly for the ions' polarisation beyond it. The motion and its forces are only those within the cell. By the forces that set off that motion, the phonons' mean energy is 36 meV, and so the Huang–Rhys factor is 26. That makes the band 0.43 eV wide at half its height in the cold, and 0.55 eV at 300 K. The two states' parabolas cross 0.47 eV up, which is the classical barrier to capture without light. Any error in HSE06's gap passes into these energies. Stiff modes rule the phonons' mean energy, so the Huang–Rhys factor is a lower bound. The hole is taken from its band's edge, though by this method it first traps itself in this crystal, by 0.23 eV, which would lower the zero-phonon line by as much. In our tests in GaN, this method's emission peaks were 0.15 to 0.9 eV too low.", "F₂ and N₂ are taken as no richer than at 1000 K and 1 bar, and all else is at 0 K. With the Fermi level less than 1.88 eV above the valence-band top its energy is below zero, so it would form until it had pushed the Fermi level back.", "The level (0/−1) lies inside r²SCAN's own conduction band, and would leave the gap if it moved with that edge to HSE06's. HSE06 often makes so wide a gap too narrow, by a few tenths of an eV or, in the widest, by over 2 eV, so levels may lie further from one edge or both than is given, and one just inside the true gap may be missed. The edges' error also passes into the formation energies of charged states, and of those with a shallow or localised carrier."]}, "run_times": {"this_property": ["Our DFT code, r²SCAN single point (24 atoms, 24 k-points): 14 s on 4 vCPUs (AMD EPYC).", "Our DFT code, HSE06 single point (24 atoms, 12 k-points): 58 s on 16 vCPUs (AMD EPYC).", "Our DFT code, r²SCAN single point with band energies (24 atoms, 48 k-points, bands at 4 k-points): 24 s on 4 vCPUs (AMD EPYC).", "Our DFT code, r²SCAN DFPT Γ-point phonons, permittivity and Born charges with their ground state (24 atoms, 24 k-points, further k-points of its own for the field's response): 51 s on 16 vCPUs (AMD EPYC).", "pydefect, finite-size charge corrections, 8 runs: 2 to 4 s each on 4 vCPUs, summing to 21 s.", "Its runs, timed or not, include those on the perfect crystal, and any on an element, but not those behind its hull of competing phases."]}}